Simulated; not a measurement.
{"material": "amorphous Ta₀.₉Al₀.₁O₂.₀₆N₀.₂₃ on 4H-SiC", "family": "amorphous insulators on GaN and silicon carbide", "design": {"channel": "4H-SiC", "host": "Ta", "guest": "Al", "share": 0.1, "nitrogen": 0.1}, "what": "one periodic stack of amorphous Ta₀.₉Al₀.₁O₂.₀₆N₀.₂₃ and 4H-SiC(0001), with two interfaces", "formula": "Al3Ta27C120H24N8O72Si120", "method": "Quenched from the melt with the learned potential PET-MAD, and partly relaxed in r²SCAN with the channel's inner planes held. The barriers use this stack's line-up, HSE06 edges for the channel, and dielectric-dependent PBE0 edges for the vibrating glass. The channel is two mirrored halves, whose backs are capped with hydrogen and face each other across a gap.", "check_against_measurements": {"summary": "Barriers for holes were compared with 18 photoemission values from three groups, mostly of simple oxides on GaN. A change of insulator within one group's values was 0.63 eV off, against 1.03 eV for predicting no change, but among the metal oxides alone it was hardly better than predicting no change. Barriers for electrons failed the same check (1.6 eV off, no better than no change), and oxynitrides, the interface's own dipole and the other properties are unchecked.", "properties": {"barrier for holes": {"bar": "missed, with an error in a change of 0.63 eV, where 0.5 was allowed and predicting no change gives 1.03", "least_change_taken_as_resolved": "0.65 eV"}}, "failed": {"barrier for electrons": "an error in a change of 1.63 eV, against a bar of 0.50 and 1.60 for predicting no change"}}, "known_limit": "Against 12 measured cases on GaN and SiC, ten of this method's conduction edges were within about 0.8 eV, as often high as low. MgO's was about 3 eV too low, and that of an oxide of Al and Ti 1.5 eV too high. So a change in the barrier for electrons between insulators was no better than predicting none.", "caveats": ["By our own rule, a cell is partly crystallised if its cations' strongest Bragg peak is over half a perfect crystal's. Glassy ones have 0.15 to 0.4 of it, and some lie between.", "The hybrid's gaps of these glasses can miss those of real films by about 2 eV either way. Silica's is 9.9 eV against a measured 8.9 (Afanas'ev and Stesmans, 2000), and MgO's barriers on GaN are 2.3 eV for holes and 0.1 for electrons, against a measured 1.2 and 2.8 (Supardan and colleagues, 2019)."], "quench_ps": 13.8, "partly_crystallised": false, "strongest_bragg_peak_of_the_cations": 0.438, "barriers_ev": {"electrons": -0.115, "holes": 1.941}, "r2scan_gap_at_one_k_point_ev": 2.111, "largest_force_left_ev_angstrom": 0.11, "structure_from_learned_potential": {"lattice_angstrom": [[9.228, 5.328, 0.0], [-9.228, 5.328, 0.0], [0.0, 0.0, 45.322]], "sites_fractional": [["Si", 0.9956, 0.504, 0.6054], ["Si", 0.1688, 0.8441, 0.6069], ["Si", 0.0033, 0.009, 0.6049], ["Si", 0.1714, 0.3458, 0.6074], ["Si", 0.3329, 0.6716, 0.6054], ["Si", 0.3344, 0.1739, 0.6019], ["Si", 0.5, 0.5043, 0.6022], ["Si", 0.6668, 0.8347, 0.6043], ["Si", 0.5009, 0.0075, 0.6048], ["Si", 0.6659, 0.3325, 0.6034], ["Si", 0.8284, 0.6664, 0.6049], ["Si", 0.8309, 0.1692, 0.6055], ["C", 0.1654, 0.6732, 0.5929], ["C", 0.3323, 0.0036, 0.5905], ["C", 0.1667, 0.1758, 0.5908], ["C", 0.3332, 0.5062, 0.5905], ["C", 0.4999, 0.8373, 0.5918], ["C", 0.502, 0.3375, 0.5898], ["C", 0.668, 0.6705, 0.5895], ["C", 0.8343, 0.003, 0.5917], ["C", 0.6671, 0.169, 0.5894], ["C", 0.8312, 0.5029, 0.5905], ["C", 0.9987, 0.8365, 0.5928], ["C", 0.0011, 0.3384, 0.5926], ["Si", 0.1664, 0.6681, 0.55], ["Si", 0.3329, 0.9999, 0.5491], ["Si", 0.1661, 0.1688, 0.5492], ["Si", 0.3326, 0.5008, 0.5491], ["Si", 0.5, 0.8338, 0.5496], ["Si", 0.5006, 0.3339, 0.5485], ["Si", 0.6673, 0.6674, 0.5486], ["Si", 0.8335, 0.0005, 0.5495], ["Si", 0.6668, 0.1669, 0.5487], ["Si", 0.833, 0.5004, 0.549], ["Si", 0.9998, 0.8337, 0.5498], ["Si", 0.0004, 0.3342, 0.55], ["C", 0.1667, 0.5, 0.5353], ["C", 0.3333, 0.8333, 0.5353], ["C", 0.1667, 1.0, 0.5353], ["C", 0.3333, 0.3333, 0.5353], ["C", 0.5, 0.6667, 0.5353], ["C", 0.5, 0.1667, 0.5353], ["C", 0.6667, 0.5, 0.5353], ["C", 0.8333, 0.8333, 0.5353], ["C", 0.6667, 1.0, 0.5353], ["C", 0.8333, 0.3333, 0.5353], ["C", 0.0, 0.6667, 0.5353], ["C", 0.0, 0.1667, 0.5353], ["Si", 0.1667, 0.5, 0.4935], ["Si", 0.3333, 0.8333, 0.4935], ["Si", 0.1667, 1.0, 0.4935], ["Si", 0.3333, 0.3333, 0.4935], ["Si", 0.5, 0.6667, 0.4935], ["Si", 0.5, 0.1667, 0.4935], ["Si", 0.6667, 0.5, 0.4935], ["Si", 0.8333, 0.8333, 0.4935], ["Si", 0.6667, 1.0, 0.4935], ["Si", 0.8333, 0.3333, 0.4935], ["Si", 0.0, 0.6667, 0.4935], ["Si", 0.0, 0.1667, 0.4935], ["C", 0.1667, 0.6667, 0.4796], ["C", 0.3333, 0.0, 0.4796], ["C", 0.1667, 0.1667, 0.4796], ["C", 0.3333, 0.5, 0.4796], ["C", 0.5, 0.8333, 0.4796], ["C", 0.5, 0.3333, 0.4796], ["C", 0.6667, 0.6667, 0.4796], ["C", 0.8333, 0.0, 0.4796], ["C", 0.6667, 0.1667, 0.4796], ["C", 0.8333, 0.5, 0.4796], ["C", 0.0, 0.8333, 0.4796], ["C", 0.0, 0.3333, 0.4796], ["Si", 0.1667, 0.6667, 0.438], ["Si", 0.3333, 0.0, 0.438], ["Si", 0.1667, 0.1667, 0.438], ["Si", 0.3333, 0.5, 0.438], ["Si", 0.5, 0.8333, 0.438], ["Si", 0.5, 0.3333, 0.438], ["Si", 0.6667, 0.6667, 0.438], ["Si", 0.8333, 0.0, 0.438], ["Si", 0.6667, 0.1667, 0.438], ["Si", 0.8333, 0.5, 0.438], ["Si", 0.0, 0.8333, 0.438], ["Si", 0.0, 0.3333, 0.438], ["C", 1.0, 0.5, 0.4242], ["C", 0.1667, 0.8333, 0.4242], ["C", 0.0, 0.0, 0.4242], ["C", 0.1667, 0.3333, 0.4242], ["C", 0.3333, 0.6667, 0.4242], ["C", 0.3333, 0.1667, 0.4242], ["C", 0.5, 0.5, 0.4242], ["C", 0.6667, 0.8333, 0.4242], ["C", 0.5, 1.0, 0.4242], ["C", 0.6667, 0.3333, 0.4242], ["C", 0.8333, 0.6667, 0.4242], ["C", 0.8333, 0.1667, 0.4242], ["Si", 1.0, 0.5, 0.3824], ["Si", 0.1667, 0.8333, 0.3824], ["Si", 0.0, 0.0, 0.3824], ["Si", 0.1667, 0.3333, 0.3824], ["Si", 0.3333, 0.6667, 0.3824], ["Si", 0.3333, 0.1667, 0.3824], ["Si", 0.5, 0.5, 0.3824], ["Si", 0.6667, 0.8333, 0.3824], ["Si", 0.5, 1.0, 0.3824], ["Si", 0.6667, 0.3333, 0.3824], ["Si", 0.8333, 0.6667, 0.3824], ["Si", 0.8333, 0.1667, 0.3824], ["C", 0.1667, 0.6667, 0.3685], ["C", 0.3333, 0.0, 0.3685], ["C", 0.1667, 0.1667, 0.3685], ["C", 0.3333, 0.5, 0.3685], ["C", 0.5, 0.8333, 0.3685], ["C", 0.5, 0.3333, 0.3685], ["C", 0.6667, 0.6667, 0.3685], ["C", 0.8333, 0.0, 0.3685], ["C", 0.6667, 0.1667, 0.3685], ["C", 0.8333, 0.5, 0.3685], ["C", 0.0, 0.8333, 0.3685], ["C", 0.0, 0.3333, 0.3685], ["H", 0.1667, 0.6667, 0.3449], ["H", 0.3333, 0.0, 0.3449], ["H", 0.1667, 0.1667, 0.3449], ["H", 0.3333, 0.5, 0.3449], ["H", 0.5, 0.8333, 0.3449], ["H", 0.5, 0.3333, 0.3449], ["H", 0.6667, 0.6667, 0.3449], ["H", 0.8333, 0.0, 0.3449], ["H", 0.6667, 0.1667, 0.3449], ["H", 0.8333, 0.5, 0.3449], ["H", 0.0, 0.8333, 0.3449], ["H", 0.0, 0.3333, 0.3449], ["Si", 0.9966, 0.4991, 0.9976], ["Si", 0.1685, 0.8398, 0.9971], ["Si", 0.0002, 0.0055, 0.0011], ["Si", 0.1687, 0.334, 0.9999], ["Si", 0.3347, 0.6655, 0.999], ["Si", 0.3354, 0.1688, 0.0], ["Si", 0.5007, 0.4983, 0.0009], ["Si", 0.6676, 0.8342, 0.9999], ["Si", 0.5033, 0.9995, 1.0], ["Si", 0.6671, 0.3336, 0.9997], ["Si", 0.8346, 0.6699, 0.0005], ["Si", 0.8318, 0.1673, 0.0008], ["C", 0.1663, 0.6684, 0.011], ["C", 0.3356, 0.0011, 0.0127], ["C", 0.1683, 0.1681, 0.0144], ["C", 0.3337, 0.5005, 0.014], ["C", 0.4994, 0.8314, 0.0137], ["C", 0.5015, 0.333, 0.0144], ["C", 0.6667, 0.6672, 0.0139], ["C", 0.8326, 0.0019, 0.0147], ["C", 0.6668, 0.1669, 0.0144], ["C", 0.8339, 0.5024, 0.0135], ["C", 0.0023, 0.8376, 0.0134], ["C", 0.0007, 0.3345, 0.0132], ["Si", 0.1663, 0.6671, 0.0542], ["Si", 0.3335, 0.9999, 0.0549], ["Si", 0.1669, 0.167, 0.0557], ["Si", 0.3332, 0.5002, 0.0555], ["Si", 0.4997, 0.8327, 0.0553], ["Si", 0.5004, 0.3331, 0.0556], ["Si", 0.6666, 0.6667, 0.0555], ["Si", 0.8331, 0.0005, 0.0559], ["Si", 0.6666, 0.1667, 0.0557], ["Si", 0.8336, 0.5004, 0.0551], ["Si", 0.0009, 0.8341, 0.0552], ["Si", 0.0001, 0.3337, 0.0551], ["C", 0.1667, 0.5, 0.0693], ["C", 0.3333, 0.8333, 0.0693], ["C", 0.1667, 1.0, 0.0693], ["C", 0.3333, 0.3333, 0.0693], ["C", 0.5, 0.6667, 0.0693], ["C", 0.5, 0.1667, 0.0693], ["C", 0.6667, 0.5, 0.0693], ["C", 0.8333, 0.8333, 0.0693], ["C", 0.6667, 1.0, 0.0693], ["C", 0.8333, 0.3333, 0.0693], ["C", 0.0, 0.6667, 0.0693], ["C", 0.0, 0.1667, 0.0693], ["Si", 0.1667, 0.5, 0.1111], ["Si", 0.3333, 0.8333, 0.1111], ["Si", 0.1667, 1.0, 0.1111], ["Si", 0.3333, 0.3333, 0.1111], ["Si", 0.5, 0.6667, 0.1111], ["Si", 0.5, 0.1667, 0.1111], ["Si", 0.6667, 0.5, 0.1111], ["Si", 0.8333, 0.8333, 0.1111], ["Si", 0.6667, 1.0, 0.1111], ["Si", 0.8333, 0.3333, 0.1111], ["Si", 0.0, 0.6667, 0.1111], ["Si", 0.0, 0.1667, 0.1111], ["C", 0.1667, 0.6667, 0.125], ["C", 0.3333, 0.0, 0.125], ["C", 0.1667, 0.1667, 0.125], ["C", 0.3333, 0.5, 0.125], ["C", 0.5, 0.8333, 0.125], ["C", 0.5, 0.3333, 0.125], ["C", 0.6667, 0.6667, 0.125], ["C", 0.8333, 0.0, 0.125], ["C", 0.6667, 0.1667, 0.125], ["C", 0.8333, 0.5, 0.125], ["C", 0.0, 0.8333, 0.125], ["C", 0.0, 0.3333, 0.125], ["Si", 0.1667, 0.6667, 0.1667], ["Si", 0.3333, 0.0, 0.1667], ["Si", 0.1667, 0.1667, 0.1667], ["Si", 0.3333, 0.5, 0.1667], ["Si", 0.5, 0.8333, 0.1667], ["Si", 0.5, 0.3333, 0.1667], ["Si", 0.6667, 0.6667, 0.1667], ["Si", 0.8333, 0.0, 0.1667], ["Si", 0.6667, 0.1667, 0.1667], ["Si", 0.8333, 0.5, 0.1667], ["Si", 0.0, 0.8333, 0.1667], ["Si", 0.0, 0.3333, 0.1667], ["C", 1.0, 0.5, 0.1804], ["C", 0.1667, 0.8333, 0.1804], ["C", 0.0, 0.0, 0.1804], ["C", 0.1667, 0.3333, 0.1804], ["C", 0.3333, 0.6667, 0.1804], ["C", 0.3333, 0.1667, 0.1804], ["C", 0.5, 0.5, 0.1804], ["C", 0.6667, 0.8333, 0.1804], ["C", 0.5, 1.0, 0.1804], ["C", 0.6667, 0.3333, 0.1804], ["C", 0.8333, 0.6667, 0.1804], ["C", 0.8333, 0.1667, 0.1804], ["Si", 1.0, 0.5, 0.2222], ["Si", 0.1667, 0.8333, 0.2222], ["Si", 0.0, 0.0, 0.2222], ["Si", 0.1667, 0.3333, 0.2222], ["Si", 0.3333, 0.6667, 0.2222], ["Si", 0.3333, 0.1667, 0.2222], ["Si", 0.5, 0.5, 0.2222], ["Si", 0.6667, 0.8333, 0.2222], ["Si", 0.5, 1.0, 0.2222], ["Si", 0.6667, 0.3333, 0.2222], ["Si", 0.8333, 0.6667, 0.2222], ["Si", 0.8333, 0.1667, 0.2222], ["C", 0.1667, 0.6667, 0.2361], ["C", 0.3333, 0.0, 0.2361], ["C", 0.1667, 0.1667, 0.2361], ["C", 0.3333, 0.5, 0.2361], ["C", 0.5, 0.8333, 0.2361], ["C", 0.5, 0.3333, 0.2361], ["C", 0.6667, 0.6667, 0.2361], ["C", 0.8333, 0.0, 0.2361], ["C", 0.6667, 0.1667, 0.2361], ["C", 0.8333, 0.5, 0.2361], ["C", 0.0, 0.8333, 0.2361], ["C", 0.0, 0.3333, 0.2361], ["H", 0.1667, 0.6667, 0.2597], ["H", 0.3333, 0.0, 0.2597], ["H", 0.1667, 0.1667, 0.2597], ["H", 0.3333, 0.5, 0.2597], ["H", 0.5, 0.8333, 0.2597], ["H", 0.5, 0.3333, 0.2597], ["H", 0.6667, 0.6667, 0.2597], ["H", 0.8333, 0.0, 0.2597], ["H", 0.6667, 0.1667, 0.2597], ["H", 0.8333, 0.5, 0.2597], ["H", 0.0, 0.8333, 0.2597], ["H", 0.0, 0.3333, 0.2597], ["O", 0.3486, 0.3727, 0.74], ["Ta", 0.0992, 0.0478, 0.7425], ["O", 0.9462, 0.5855, 0.6997], ["O", 0.9657, 0.3185, 0.9174], ["N", 0.6836, 0.8476, 0.9626], ["O", 0.074, 0.8122, 0.8014], ["O", 0.5519, 0.8205, 0.9095], ["O", 0.0873, 0.4438, 0.694], ["O", 0.9882, 0.018, 0.9648], ["O", 0.0952, 0.1996, 0.7653], ["N", 0.2703, 0.0515, 0.7547], ["Ta", 0.62, 0.2788, 0.8918], ["O", 0.7359, 0.7042, 0.9055], ["Ta", 0.1863, 0.2043, 0.8661], ["N", 0.1706, 0.2024, 0.9093], ["N", 0.8838, 0.5456, 0.7619], ["Ta", 0.5687, 0.6747, 0.8079], ["O", 0.3804, 0.8613, 0.7747], ["O", 0.4041, 0.621, 0.836], ["O", 0.7339, 0.777, 0.6983], ["N", 0.1714, 0.3201, 0.9619], ["O", 0.8243, 0.0295, 0.7337], ["Ta", 0.4167, 0.054, 0.7778], ["O", 0.1009, 0.0424, 0.8419], ["O", 0.1478, 0.7131, 0.7456], ["O", 0.1563, 0.4613, 0.8039], ["O", 0.3606, 0.2066, 0.6905], ["Ta", 0.686, 0.47, 0.7663], ["O", 0.3164, 0.6909, 0.7038], ["O", 0.3425, 0.6566, 0.9625], ["Al", 0.6631, 0.1414, 0.6601], ["O", 0.5221, 0.9931, 0.9642], ["O", 0.38, 0.299, 0.8575], ["O", 0.9563, 0.7571, 0.8555], ["O", 0.2137, 0.5703, 0.8908], ["O", 0.1922, 0.3783, 0.6434], ["O", 0.3407, 0.0334, 0.8172], ["O", 0.3945, 0.506, 0.9145], ["O", 0.6756, 0.3275, 0.9643], ["O", 0.3287, 0.1806, 0.6377], ["Ta", 0.1602, 0.8864, 0.8375], ["O", 0.8053, 0.6458, 0.6424], ["N", 0.9453, 0.8593, 0.7513], ["O", 0.3226, 0.6674, 0.642], ["O", 0.8371, 0.0151, 0.9194], ["Al", 0.0186, 0.7433, 0.7661], ["O", 0.5647, 0.272, 0.7914], ["O", 0.6664, 0.8105, 0.6403], ["O", 0.694, 0.8244, 0.7839], ["O", 0.4404, 0.5337, 0.6887], ["Ta", 0.4696, 0.3753, 0.7099], ["Ta", 0.1893, 0.0458, 0.6636], ["O", 0.5838, 0.2271, 0.8511], ["Ta", 0.7391, 0.8201, 0.7404], ["Ta", 0.7293, 0.1358, 0.7253], ["O", 0.4738, 0.287, 0.9123], ["Ta", 0.2646, 0.5373, 0.6745], ["O", 0.0106, 0.9048, 0.9184], ["O", 0.2329, 0.9588, 0.8803], ["O", 0.6536, 0.6048, 0.7456], ["O", 0.5479, 0.8025, 0.7361], ["Ta", 0.6485, 0.9889, 0.9344], ["O", 0.5908, 0.3358, 0.7342], ["O", 0.9731, 0.5087, 0.6413], ["Ta", 0.1658, 0.8641, 0.9174], ["O", 0.6736, 0.3232, 0.6396], ["O", 0.6559, 0.4922, 0.685], ["O", 0.0948, 0.0327, 0.7004], ["O", 0.0317, 0.0275, 0.6414], ["O", 0.8264, 0.172, 0.9634], ["N", 0.6542, 0.1457, 0.9117], ["O", 0.5059, 0.0254, 0.64], ["O", 0.8391, 0.6934, 0.9644], ["O", 0.3149, 0.8147, 0.9189], ["Ta", 0.351, 0.7137, 0.7463], ["O", 0.3543, 0.344, 0.8029], ["O", 0.5072, 0.5138, 0.6376], ["O", 0.974, 0.4784, 0.9621], ["O", 0.6592, 0.4792, 0.8615], ["O", 0.5922, 0.0978, 0.7538], ["Ta", 0.006, 0.4916, 0.8949], ["O", 0.3368, 0.1834, 0.9643], ["Ta", 0.5236, 0.3451, 0.8274], ["Ta", 0.8289, 0.8283, 0.9388], ["O", 0.2099, 0.7308, 0.8406], ["O", 0.889, 0.3167, 0.7398], ["O", 0.4137, 0.6103, 0.777], ["O", 0.8139, 0.1599, 0.6406], ["O", 0.9841, 0.4703, 0.8556], ["Ta", 0.2041, 0.5487, 0.841], ["O", 0.1899, 0.5039, 0.7477], ["O", 0.1703, 0.8599, 0.9615], ["O", 0.1408, 0.3416, 0.8554], ["O", 0.1758, 0.8805, 0.6439], ["N", 0.6363, 0.5365, 0.8061], ["Ta", 0.3705, 0.6708, 0.9213], ["O", 0.0362, 0.6742, 0.9066], ["O", 0.686, 0.7695, 0.844], ["O", 0.764, 0.2951, 0.6884], ["Al", 0.8187, 0.3303, 0.9442], ["Ta", 0.8215, 0.4724, 0.6693], ["Ta", 0.767, 0.682, 0.8659], ["O", 0.6252, 0.0347, 0.6926], ["Ta", 0.0196, 0.5094, 0.7301], ["O", 0.8034, 0.4272, 0.9088], ["Ta", 0.3586, 0.3378, 0.9376], ["Ta", 0.0246, 0.1847, 0.9356], ["O", 0.4898, 0.4803, 0.9652], ["Ta", 0.2473, 0.3867, 0.7762], ["Ta", 0.6428, 0.6567, 0.6655]]}, "structure_after_r2scan": {"lattice_angstrom": [[9.228, 5.328, 0.0], [-9.228, 5.328, 0.0], [0.0, 0.0, 45.322]], "sites_fractional": [["Si", 0.9934, 0.4993, 0.6056], ["Si", 0.1684, 0.84, 0.6065], ["Si", 0.0026, 0.0057, 0.6047], ["Si", 0.1701, 0.3407, 0.6065], ["Si", 0.3317, 0.6675, 0.606], ["Si", 0.3337, 0.1707, 0.6021], ["Si", 0.4988, 0.5015, 0.6022], ["Si", 0.6665, 0.831, 0.6047], ["Si", 0.502, 0.005, 0.6053], ["Si", 0.665, 0.3324, 0.6021], ["Si", 0.8288, 0.664, 0.6046], ["Si", 0.8312, 0.1661, 0.6049], ["C", 0.1644, 0.6693, 0.5933], ["C", 0.3334, 0.0014, 0.5909], ["C", 0.1662, 0.1721, 0.5906], ["C", 0.3325, 0.5035, 0.5905], ["C", 0.4994, 0.8343, 0.5923], ["C", 0.4996, 0.335, 0.5895], ["C", 0.6673, 0.6676, 0.5896], ["C", 0.8335, 0.9996, 0.5915], ["C", 0.6667, 0.167, 0.5896], ["C", 0.832, 0.5018, 0.59], ["C", 0.9988, 0.8343, 0.5926], ["C", 0.0002, 0.3353, 0.5923], ["Si", 0.1662, 0.6673, 0.5501], ["Si", 0.3334, 0.9996, 0.5492], ["Si", 0.1661, 0.1682, 0.5491], ["Si", 0.3326, 0.5006, 0.5491], ["Si", 0.4998, 0.8332, 0.5498], ["Si", 0.4999, 0.3335, 0.5483], ["Si", 0.6671, 0.6669, 0.5486], ["Si", 0.8334, 0.9997, 0.5494], ["Si", 0.6666, 0.1664, 0.5488], ["Si", 0.8333, 0.5004, 0.5488], ["Si", 0.9997, 0.8332, 0.5497], ["Si", 0.0002, 0.3337, 0.5499], ["C", 0.1667, 0.5, 0.5353], ["C", 0.3333, 0.8333, 0.5353], ["C", 0.1667, 1.0, 0.5353], ["C", 0.3333, 0.3333, 0.5353], ["C", 0.5, 0.6667, 0.5353], ["C", 0.5, 0.1667, 0.5353], ["C", 0.6667, 0.5, 0.5353], ["C", 0.8333, 0.8333, 0.5353], ["C", 0.6667, 1.0, 0.5353], ["C", 0.8333, 0.3333, 0.5353], ["C", 0.0, 0.6667, 0.5353], ["C", 0.0, 0.1667, 0.5353], ["Si", 0.1667, 0.5, 0.4935], ["Si", 0.3333, 0.8333, 0.4935], ["Si", 0.1667, 1.0, 0.4935], ["Si", 0.3333, 0.3333, 0.4935], ["Si", 0.5, 0.6667, 0.4935], ["Si", 0.5, 0.1667, 0.4935], ["Si", 0.6667, 0.5, 0.4935], ["Si", 0.8333, 0.8333, 0.4935], ["Si", 0.6667, 1.0, 0.4935], ["Si", 0.8333, 0.3333, 0.4935], ["Si", 0.0, 0.6667, 0.4935], ["Si", 0.0, 0.1667, 0.4935], ["C", 0.1667, 0.6667, 0.4796], ["C", 0.3333, 0.0, 0.4796], ["C", 0.1667, 0.1667, 0.4796], ["C", 0.3333, 0.5, 0.4796], ["C", 0.5, 0.8333, 0.4796], ["C", 0.5, 0.3333, 0.4796], ["C", 0.6667, 0.6667, 0.4796], ["C", 0.8333, 0.0, 0.4796], ["C", 0.6667, 0.1667, 0.4796], ["C", 0.8333, 0.5, 0.4796], ["C", 0.0, 0.8333, 0.4796], ["C", 0.0, 0.3333, 0.4796], ["Si", 0.1667, 0.6667, 0.438], ["Si", 0.3333, 0.0, 0.438], ["Si", 0.1667, 0.1667, 0.438], ["Si", 0.3333, 0.5, 0.438], ["Si", 0.5, 0.8333, 0.438], ["Si", 0.5, 0.3333, 0.438], ["Si", 0.6667, 0.6667, 0.438], ["Si", 0.8333, 0.0, 0.438], ["Si", 0.6667, 0.1667, 0.438], ["Si", 0.8333, 0.5, 0.438], ["Si", 0.0, 0.8333, 0.438], ["Si", 0.0, 0.3333, 0.438], ["C", 1.0, 0.5, 0.4242], ["C", 0.1667, 0.8333, 0.4242], ["C", 0.0, 0.0, 0.4242], ["C", 0.1667, 0.3333, 0.4242], ["C", 0.3333, 0.6667, 0.4242], ["C", 0.3333, 0.1667, 0.4242], ["C", 0.5, 0.5, 0.4242], ["C", 0.6667, 0.8333, 0.4242], ["C", 0.5, 1.0, 0.4242], ["C", 0.6667, 0.3333, 0.4242], ["C", 0.8333, 0.6667, 0.4242], ["C", 0.8333, 0.1667, 0.4242], ["Si", 1.0, 0.5, 0.3824], ["Si", 0.1667, 0.8333, 0.3824], ["Si", 0.0, 0.0, 0.3824], ["Si", 0.1667, 0.3333, 0.3824], ["Si", 0.3333, 0.6667, 0.3824], ["Si", 0.3333, 0.1667, 0.3824], ["Si", 0.5, 0.5, 0.3824], ["Si", 0.6667, 0.8333, 0.3824], ["Si", 0.5, 1.0, 0.3824], ["Si", 0.6667, 0.3333, 0.3824], ["Si", 0.8333, 0.6667, 0.3824], ["Si", 0.8333, 0.1667, 0.3824], ["C", 0.1667, 0.6667, 0.3685], ["C", 0.3333, 0.0, 0.3685], ["C", 0.1667, 0.1667, 0.3685], ["C", 0.3333, 0.5, 0.3685], ["C", 0.5, 0.8333, 0.3685], ["C", 0.5, 0.3333, 0.3685], ["C", 0.6667, 0.6667, 0.3685], ["C", 0.8333, 0.0, 0.3685], ["C", 0.6667, 0.1667, 0.3685], ["C", 0.8333, 0.5, 0.3685], ["C", 0.0, 0.8333, 0.3685], ["C", 0.0, 0.3333, 0.3685], ["H", 0.1667, 0.6667, 0.3449], ["H", 0.3333, 0.0, 0.3449], ["H", 0.1667, 0.1667, 0.3449], ["H", 0.3333, 0.5, 0.3449], ["H", 0.5, 0.8333, 0.3449], ["H", 0.5, 0.3333, 0.3449], ["H", 0.6667, 0.6667, 0.3449], ["H", 0.8333, 0.0, 0.3449], ["H", 0.6667, 0.1667, 0.3449], ["H", 0.8333, 0.5, 0.3449], ["H", 0.0, 0.8333, 0.3449], ["H", 0.0, 0.3333, 0.3449], ["Si", 0.9948, 0.4945, 0.9974], ["Si", 0.1681, 0.8356, 0.9977], ["Si", 0.9997, 0.0013, 0.0014], ["Si", 0.1681, 0.3306, 0.0], ["Si", 0.334, 0.6627, 0.9991], ["Si", 0.335, 0.1655, 0.0005], ["Si", 0.4997, 0.4949, 0.0012], ["Si", 0.6675, 0.8312, 0.0004], ["Si", 0.5028, 0.9966, 0.0004], ["Si", 0.6664, 0.3305, 0.9999], ["Si", 0.8339, 0.6663, 0.001], ["Si", 0.8315, 0.1638, 0.0013], ["C", 0.1652, 0.6646, 0.0108], ["C", 0.3351, 0.998, 0.0128], ["C", 0.1677, 0.1648, 0.0144], ["C", 0.3332, 0.4981, 0.0138], ["C", 0.4987, 0.8285, 0.0138], ["C", 0.5011, 0.3303, 0.0146], ["C", 0.6659, 0.6637, 0.014], ["C", 0.8327, 0.999, 0.0148], ["C", 0.6663, 0.1643, 0.0145], ["C", 0.8334, 0.4994, 0.0135], ["C", 0.002, 0.8342, 0.0135], ["C", 0.0004, 0.3318, 0.0132], ["Si", 0.166, 0.6661, 0.0543], ["Si", 0.3336, 0.9995, 0.0551], ["Si", 0.1667, 0.1664, 0.0557], ["Si", 0.333, 0.4997, 0.0555], ["Si", 0.4995, 0.8321, 0.0554], ["Si", 0.5005, 0.3327, 0.0557], ["Si", 0.6662, 0.6659, 0.0556], ["Si", 0.833, 1.0, 0.056], ["Si", 0.6664, 0.1662, 0.0557], ["Si", 0.8334, 0.4999, 0.0552], ["Si", 0.0009, 0.8336, 0.0553], ["Si", 0.0001, 0.3333, 0.0552], ["C", 0.1667, 0.5, 0.0693], ["C", 0.3333, 0.8333, 0.0693], ["C", 0.1667, 1.0, 0.0693], ["C", 0.3333, 0.3333, 0.0693], ["C", 0.5, 0.6667, 0.0693], ["C", 0.5, 0.1667, 0.0693], ["C", 0.6667, 0.5, 0.0693], ["C", 0.8333, 0.8333, 0.0693], ["C", 0.6667, 1.0, 0.0693], ["C", 0.8333, 0.3333, 0.0693], ["C", 0.0, 0.6667, 0.0693], ["C", 0.0, 0.1667, 0.0693], ["Si", 0.1667, 0.5, 0.1111], ["Si", 0.3333, 0.8333, 0.1111], ["Si", 0.1667, 1.0, 0.1111], ["Si", 0.3333, 0.3333, 0.1111], ["Si", 0.5, 0.6667, 0.1111], ["Si", 0.5, 0.1667, 0.1111], ["Si", 0.6667, 0.5, 0.1111], ["Si", 0.8333, 0.8333, 0.1111], ["Si", 0.6667, 1.0, 0.1111], ["Si", 0.8333, 0.3333, 0.1111], ["Si", 0.0, 0.6667, 0.1111], ["Si", 0.0, 0.1667, 0.1111], ["C", 0.1667, 0.6667, 0.125], ["C", 0.3333, 0.0, 0.125], ["C", 0.1667, 0.1667, 0.125], ["C", 0.3333, 0.5, 0.125], ["C", 0.5, 0.8333, 0.125], ["C", 0.5, 0.3333, 0.125], ["C", 0.6667, 0.6667, 0.125], ["C", 0.8333, 0.0, 0.125], ["C", 0.6667, 0.1667, 0.125], ["C", 0.8333, 0.5, 0.125], ["C", 0.0, 0.8333, 0.125], ["C", 0.0, 0.3333, 0.125], ["Si", 0.1667, 0.6667, 0.1667], ["Si", 0.3333, 0.0, 0.1667], ["Si", 0.1667, 0.1667, 0.1667], ["Si", 0.3333, 0.5, 0.1667], ["Si", 0.5, 0.8333, 0.1667], ["Si", 0.5, 0.3333, 0.1667], ["Si", 0.6667, 0.6667, 0.1667], ["Si", 0.8333, 0.0, 0.1667], ["Si", 0.6667, 0.1667, 0.1667], ["Si", 0.8333, 0.5, 0.1667], ["Si", 0.0, 0.8333, 0.1667], ["Si", 0.0, 0.3333, 0.1667], ["C", 1.0, 0.5, 0.1804], ["C", 0.1667, 0.8333, 0.1804], ["C", 0.0, 0.0, 0.1804], ["C", 0.1667, 0.3333, 0.1804], ["C", 0.3333, 0.6667, 0.1804], ["C", 0.3333, 0.1667, 0.1804], ["C", 0.5, 0.5, 0.1804], ["C", 0.6667, 0.8333, 0.1804], ["C", 0.5, 1.0, 0.1804], ["C", 0.6667, 0.3333, 0.1804], ["C", 0.8333, 0.6667, 0.1804], ["C", 0.8333, 0.1667, 0.1804], ["Si", 1.0, 0.5, 0.2222], ["Si", 0.1667, 0.8333, 0.2222], ["Si", 0.0, 0.0, 0.2222], ["Si", 0.1667, 0.3333, 0.2222], ["Si", 0.3333, 0.6667, 0.2222], ["Si", 0.3333, 0.1667, 0.2222], ["Si", 0.5, 0.5, 0.2222], ["Si", 0.6667, 0.8333, 0.2222], ["Si", 0.5, 1.0, 0.2222], ["Si", 0.6667, 0.3333, 0.2222], ["Si", 0.8333, 0.6667, 0.2222], ["Si", 0.8333, 0.1667, 0.2222], ["C", 0.1667, 0.6667, 0.2361], ["C", 0.3333, 0.0, 0.2361], ["C", 0.1667, 0.1667, 0.2361], ["C", 0.3333, 0.5, 0.2361], ["C", 0.5, 0.8333, 0.2361], ["C", 0.5, 0.3333, 0.2361], ["C", 0.6667, 0.6667, 0.2361], ["C", 0.8333, 0.0, 0.2361], ["C", 0.6667, 0.1667, 0.2361], ["C", 0.8333, 0.5, 0.2361], ["C", 0.0, 0.8333, 0.2361], ["C", 0.0, 0.3333, 0.2361], ["H", 0.1667, 0.6667, 0.2597], ["H", 0.3333, 0.0, 0.2597], ["H", 0.1667, 0.1667, 0.2597], ["H", 0.3333, 0.5, 0.2597], ["H", 0.5, 0.8333, 0.2597], ["H", 0.5, 0.3333, 0.2597], ["H", 0.6667, 0.6667, 0.2597], ["H", 0.8333, 0.0, 0.2597], ["H", 0.6667, 0.1667, 0.2597], ["H", 0.8333, 0.5, 0.2597], ["H", 0.0, 0.8333, 0.2597], ["H", 0.0, 0.3333, 0.2597], ["O", 0.3485, 0.3478, 0.7416], ["Ta", 0.0896, 0.0128, 0.7429], ["O", 0.9353, 0.5486, 0.7003], ["O", 0.9628, 0.3075, 0.9177], ["N", 0.6844, 0.8425, 0.9629], ["O", 0.0646, 0.7811, 0.8022], ["O", 0.5519, 0.8124, 0.9098], ["O", 0.0875, 0.418, 0.6936], ["O", 0.9884, 0.0089, 0.9647], ["O", 0.0916, 0.1663, 0.7661], ["N", 0.261, 0.0149, 0.7547], ["Ta", 0.6171, 0.2658, 0.8923], ["O", 0.7318, 0.6871, 0.9064], ["Ta", 0.179, 0.1695, 0.8669], ["N", 0.1709, 0.1897, 0.9104], ["N", 0.8752, 0.5069, 0.7627], ["Ta", 0.5618, 0.6385, 0.8091], ["O", 0.3703, 0.8273, 0.7759], ["O", 0.3983, 0.5934, 0.8367], ["O", 0.7256, 0.7549, 0.6993], ["N", 0.1717, 0.3143, 0.9619], ["O", 0.8275, 0.9969, 0.7377], ["Ta", 0.4076, 0.0205, 0.7781], ["O", 0.0876, 0.0121, 0.8413], ["O", 0.1372, 0.6775, 0.7466], ["O", 0.1502, 0.4324, 0.8048], ["O", 0.3513, 0.1914, 0.691], ["Ta", 0.6772, 0.4315, 0.7664], ["O", 0.3097, 0.6665, 0.7053], ["O", 0.3409, 0.6529, 0.9622], ["Al", 0.6674, 0.1003, 0.6621], ["O", 0.5198, 0.9856, 0.9645], ["O", 0.3718, 0.26, 0.8576], ["O", 0.952, 0.726, 0.8569], ["O", 0.211, 0.5555, 0.8913], ["O", 0.1903, 0.3663, 0.6427], ["O", 0.3336, 0.0072, 0.8174], ["O", 0.3966, 0.4996, 0.9144], ["O", 0.6736, 0.3221, 0.9645], ["O", 0.3253, 0.1721, 0.6381], ["Ta", 0.1515, 0.8585, 0.8382], ["O", 0.8071, 0.6452, 0.6421], ["N", 0.9377, 0.8209, 0.7512], ["O", 0.3213, 0.6576, 0.6426], ["O", 0.8359, 0.0051, 0.9198], ["Al", 0.0085, 0.7055, 0.7674], ["O", 0.5572, 0.2368, 0.7912], ["O", 0.6673, 0.8054, 0.6409], ["O", 0.6882, 0.7871, 0.785], ["O", 0.4347, 0.5127, 0.6894], ["Ta", 0.4673, 0.3586, 0.7104], ["Ta", 0.1848, 0.0338, 0.6633], ["O", 0.5832, 0.2004, 0.852], ["Ta", 0.7331, 0.7833, 0.742], ["Ta", 0.7277, 0.0955, 0.7274], ["O", 0.472, 0.2768, 0.9128], ["Ta", 0.2647, 0.5196, 0.674], ["O", 0.0074, 0.8917, 0.9177], ["O", 0.2256, 0.95, 0.8801], ["O", 0.6482, 0.5699, 0.745], ["O", 0.5441, 0.7759, 0.7382], ["Ta", 0.6466, 0.9784, 0.9355], ["O", 0.5835, 0.3045, 0.7334], ["O", 0.9668, 0.4942, 0.6416], ["Ta", 0.1666, 0.8544, 0.9184], ["O", 0.6682, 0.3323, 0.6378], ["O", 0.6543, 0.4778, 0.6849], ["O", 0.0884, 0.0046, 0.7009], ["O", 0.0292, 0.0204, 0.6414], ["O", 0.8254, 0.1638, 0.9639], ["N", 0.6617, 0.1451, 0.9144], ["O", 0.5111, 0.0181, 0.6409], ["O", 0.8385, 0.6878, 0.9647], ["O", 0.3188, 0.8107, 0.9168], ["Ta", 0.3457, 0.6816, 0.7475], ["O", 0.3454, 0.3095, 0.8036], ["O", 0.5031, 0.5091, 0.6379], ["O", 0.9694, 0.4687, 0.962], ["O", 0.6486, 0.4503, 0.8618], ["O", 0.5836, 0.0625, 0.7538], ["Ta", 0.0028, 0.4785, 0.8959], ["O", 0.3363, 0.1772, 0.9646], ["Ta", 0.5157, 0.3072, 0.8279], ["Ta", 0.8284, 0.8196, 0.9386], ["O", 0.206, 0.7068, 0.8413], ["O", 0.8825, 0.2825, 0.7377], ["O", 0.4081, 0.5773, 0.7778], ["O", 0.8178, 0.1524, 0.6401], ["O", 0.9836, 0.4458, 0.8566], ["Ta", 0.1978, 0.5207, 0.842], ["O", 0.1853, 0.4713, 0.7479], ["O", 0.1709, 0.8518, 0.9616], ["O", 0.1465, 0.3168, 0.8563], ["O", 0.1749, 0.8718, 0.6436], ["N", 0.6269, 0.4993, 0.8059], ["Ta", 0.3695, 0.6615, 0.9212], ["O", 0.04, 0.6634, 0.9085], ["O", 0.6828, 0.7351, 0.8445], ["O", 0.7417, 0.2588, 0.6868], ["Al", 0.8122, 0.317, 0.9445], ["Ta", 0.8062, 0.4396, 0.6689], ["Ta", 0.7625, 0.6523, 0.8676], ["O", 0.6437, 0.9946, 0.6932], ["Ta", 0.0161, 0.48, 0.7294], ["O", 0.8002, 0.4213, 0.9077], ["Ta", 0.3575, 0.3302, 0.938], ["Ta", 0.0251, 0.1759, 0.9361], ["O", 0.4877, 0.4745, 0.9653], ["Ta", 0.2398, 0.3544, 0.7772], ["Ta", 0.6476, 0.6473, 0.6646]]}, "definitions": "The barrier for holes is the channel's valence edge less the insulator's, and that for electrons is the insulator's conduction edge less the channel's. By our own rule, the glass's valence edge passes over one filled level for every 20 anions, which in oxides usually puts it 0.2 to 0.7 eV under the highest, and with nitrogen can put it further. Its conduction edge passes over up to as many empty levels that are spread over fewer than ten atoms.", "run_times": ["r²SCAN and HSE06 on the channel's crystal (8 atoms): 8 s on 16 vCPUs (Intel Xeon).", "melt, quench and vibrations of the glass with PET-MAD, 6 runs (102 atoms): 1,990 to 2,367 s each on 4 vCPUs (AMD EPYC).", "r²SCAN relaxation of the glass in the DFT code, 6 runs (102 atoms): 331 to 698 s each on 16 vCPUs (Intel Xeon).", "levels of the glass in the DFT code, once with HSE06 and twice with dielectric-dependent PBE0, 6 runs (102 atoms): 320 to 874 s each on 16 vCPUs (Intel Xeon).", "melt and quench of the insulator on the channel with PET-MAD, 10 runs (278 atoms): 558 to 1,229 s each on 16 vCPUs (AMD EPYC, Intel Xeon).", "r²SCAN relaxation of the stack in the DFT code, 10 runs (374 atoms): 232 to 810 s each on 16 vCPUs (Intel Xeon)."]}